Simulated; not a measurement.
{"formula": "BaMg2Zn3", "space_group": "Cmcm", "property": "relaxed structure and formation energy", "method": {"name": "r²SCAN", "program": "dft", "known_error": "On alloys and other crystals with few anions or none in our tests, it missed measured formation enthalpies by 0.05 eV per atom and volumes by 1.5% on average. Its competing phases and elements may have used any of our builds. Put on one zero, their energies agreed within 0.13 meV per atom in nine of ten, but about one magnetic run in fifty ended in another state."}, "notes": ["A learned potential took the relaxation's first steps, and DFT finished it. No distortion of lower symmetry was looked for, except any that an order of spins or orbitals brings, so the crystal may be unstable against one.", "The hull is built from a list of measured and predicted phases of these elements, in the same method. Most of those were relaxed by a learned potential and then loosely by DFT, which in a few left the potential's cell as it was.", "The states at the Fermi level are averaged over about 0.1 eV.", "A label such as Zn1 counts that element's sites, in the structure's order.", "The formation energy is relative to bcc Ba, hcp Mg and hcp Zn.", "Our list of phases has no other structure of this formula, so none was compared."], "caution": "Some of these results are doubtful; see the notes after them.", "values": {"formation_energy_eV_per_atom": -0.178, "energy_above_hull_meV_per_atom": 11, "cohesive_energy_eV_per_atom": 1.82, "band_gap_eV": 0.0, "states_at_fermi_level_per_eV_per_atom": 0.5, "unenhanced_sommerfeld_coefficient_mJ_per_K2_per_mol_of_atoms": 1.19, "density_g_per_cm3": 4.46, "volume_Å3_per_atom": 23.73, "magnetic_order": "none", "dimensions_of_bonding": 3, "is_polar": false, "nearest_neighbours_Å": {"Zn–Zn": 2.51, "Mg–Zn": 2.76, "Ba–Zn": 3.56}, "neighbours": {"Ba": "11 Zn at 3.56 to 3.93 Å, 8 Mg (4 at 3.86 and 4 at 3.93 Å) and 2 Ba at 4.28 Å", "Mg": "6 Zn (2 at 2.76, 2 at 2.80 and 2 at 2.86 Å), 2 Mg at 3.00 Å and 4 Ba (2 at 3.86 and 2 at 3.93 Å)", "Zn1": "2 Zn at 2.51 Å (102° apart), 4 Mg at 2.80 Å and 3 Ba (2 at 3.56 and 1 at 3.64 Å) [2 more Zn at 3.45 Å]", "Zn2": "1 Zn at 2.51 Å, 4 Mg (2 at 2.76 and 2 at 2.86 Å) and 4 Ba (2 at 3.60, 1 at 3.67 and 1 at 3.93 Å) [3 more Zn at 3.44 to 3.91 Å]"}, "lowest_mixture_of_other_formulas": [{"formula": "BaZn5", "space_group": "Cmcm", "share_of_atoms": 0.538, "formation_energy_eV_per_atom": -0.26, "structure_is_from": "the Materials Project"}, {"formula": "BaMg9Zn2", "space_group": "I4_1/amd", "share_of_atoms": 0.308, "formation_energy_eV_per_atom": -0.113, "structure_is_from": "Alexandria"}, {"formula": "BaMg2", "space_group": "P6_3/mmc", "share_of_atoms": 0.154, "formation_energy_eV_per_atom": -0.097, "structure_is_from": "the Materials Project"}], "energy_above_that_mixture_meV_per_atom": 11}, "structure": {"cell": {"a": 11.026, "b": 8.617, "c": 5.995}, "sites": [["Ba", "4c", 0, 0.177, 0.25], ["Mg", "8e", 0.2994, 0, 0], ["Zn", "4c", 0, 0.5992, 0.25], ["Zn", "8g", 0.1773, 0.7817, 0.25]], "relaxed_in": "r²SCAN", "before_relaxation": {"source": "a calculated one from the Open Quantum Materials Database", "space_group": "Cmcm", "cell": {"a": 11.11, "b": 8.578, "c": 6.071}, "sites": [["Ba", "4c", 0, 0.1774, 0.25], ["Mg", "8e", 0.2977, 0, 0], ["Zn", "4c", 0, 0.5922, 0.25], ["Zn", "8g", 0.1734, 0.7856, 0.25]]}}, "notes_on_the_results": {"notes": ["In a separate calculation of its elastic constants at 0 K, a strain lowered the structure's energy, so it came out mechanically unstable. These values are for it undistorted.", "The relaxed crystal is itself among the listed phases, one from OQMD.", "No lower state came from starting with parallel spins."]}, "run_times": {"relaxation_and_ground_state": ["The learned potential PET-MAD, first guess at the structure, which DFT may not use (12 atoms): 12 s on 4 vCPUs (Intel Xeon).", "r²SCAN single point, 4 runs (12 atoms): from 10 s (120 k-points, light settings) to 29 s (36 k-points, spin-polarised) on 4 vCPUs (AMD EPYC), summing to 81 s.", "r²SCAN single point (12 atoms, 336 k-points): 10 s on 16 vCPUs (AMD EPYC).", "r²SCAN relaxation (12 atoms, 144 k-points, 5 steps): 10 s on 16 vCPUs (AMD EPYC).", "r²SCAN single point with band energies (12 atoms, 180 k-points, bands at 137 k-points): 18 s on 16 vCPUs (AMD EPYC).", "Together these used 16 vCPU-minutes."]}}